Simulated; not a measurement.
{"formula": "K4Nb2OS10", "space_group": "Pca2_1", "property": "relaxed structure and formation energy", "method": {"name": "r²SCAN+rVV10", "program": "dft"}, "notes": ["A learned potential took the relaxation's first steps, and DFT finished it. No distortion of lower symmetry was looked for, except any that an order of spins or orbitals brings, so the crystal may be unstable against one.", "The hull is built from a list of measured and predicted phases of these elements, in the same method. Most of those were relaxed by a learned potential and then loosely by DFT, which in a few left the potential's cell as it was.", "In our tests the cohesive energies of 22 transition metals missed by 0.4 eV per atom on average, and a compound carries its elements' errors in proportion.", "A label such as K1 counts that element's sites, in the structure's order.", "The formation energy is relative to bcc K, bcc Nb, O₂ molecules and orthorhombic S₈.", "Our list of phases has no other structure of this formula, so none was compared.", "The gap in r²SCAN+rVV10 is typically 20 to 30% too narrow, by our tests."], "structure": {"cell": {"a": 12.583, "b": 7.475, "c": 17.723}, "sites": [["K", "4a", 0.0576, 0.2099, 0], ["K", "4a", 0.1004, 0.1393, 0.3], ["K", "4a", 0.2387, 0.6588, 0.365], ["K", "4a", 0.2384, 0.8156, 0.1372], ["Nb", "4a", 0.0374, 0.2589, 0.7314], ["Nb", "4a", 0.1041, 0.2168, 0.5393], ["O", "4a", 0.0858, 0.7705, 0.2767], ["S", "4a", 0.0058, 0.0269, 0.6323], ["S", "4a", 0.0108, 0.5297, 0.1287], ["S", "4a", 0.0465, 0.4158, 0.4338], ["S", "4a", 0.0649, 0.5851, 0.7208], ["S", "4a", 0.0697, 0.7517, 0.9779], ["S", "4a", 0.1486, 0.0203, 0.7893], ["S", "4a", 0.1602, 0.2676, 0.8417], ["S", "4a", 0.1794, 0.9907, 0.474], ["S", "4a", 0.2342, 0.2522, 0.6451], ["S", "4a", 0.2454, 0.4341, 0.5573]], "relaxed_in": "r²SCAN+rVV10", "before_relaxation": {"source": "a calculated one from the Materials Project", "space_group": "Pca2_1", "cell": {"a": 12.937, "b": 7.682, "c": 18.153}, "sites": [["K", "4a", 0.06, 0.2109, 0], ["K", "4a", 0.0976, 0.1435, 0.2996], ["K", "4a", 0.2351, 0.6676, 0.3669], ["K", "4a", 0.2402, 0.8139, 0.1349], ["Nb", "4a", 0.0369, 0.2575, 0.7306], ["Nb", "4a", 0.1016, 0.2145, 0.541], ["O", "4a", 0.0838, 0.7719, 0.2779], ["S", "4a", 0.0044, 0.0304, 0.6328], ["S", "4a", 0.0107, 0.5375, 0.1293], ["S", "4a", 0.0438, 0.4099, 0.4374], ["S", "4a", 0.0638, 0.5767, 0.7188], ["S", "4a", 0.0697, 0.7497, 0.9826], ["S", "4a", 0.1492, 0.0264, 0.7859], ["S", "4a", 0.1597, 0.2664, 0.8385], ["S", "4a", 0.1734, 0.993, 0.4755], ["S", "4a", 0.2279, 0.2476, 0.6449], ["S", "4a", 0.2421, 0.4256, 0.5593]]}}, "values": {"formation_energy_eV_per_atom": -1.226, "energy_above_hull_meV_per_atom": 6, "cohesive_energy_eV_per_atom": 4.22, "band_gap_eV": 1.77, "gap_is_direct": true, "least_direct_gap_eV": 1.77, "density_g_per_cm3": 2.7, "volume_Å3_per_atom": 24.52, "magnetic_order": "none", "dimensions_of_bonding": 3, "is_polar": true, "nearest_neighbours_Å": {"Nb–O": 1.76, "S–S": 2.07, "Nb–S": 2.26, "K–O": 2.62, "K–S": 3.04}, "neighbours": {"K1": "9 S at 3.04 to 3.72 Å [2 more S at 4.07 to 4.16 Å]", "K2": "1 O at 2.79 Å and 8 S at 3.22 to 3.55 Å [1 more S at 3.90 Å]", "K3": "1 O at 2.62 Å and 6 S at 3.21 to 3.60 Å [1 more S at 3.80 Å]", "K4": "1 O at 3.15 Å and 9 S at 3.19 to 3.59 Å [2 more S at 4.23 to 4.29 Å]", "Nb1": "1 O at 1.76 Å and 6 S (5 at 2.47 to 2.50 and 1 at 2.91 Å) [distorted NbOS₆ pentagonal bipyramid]", "Nb2": "7 S (6 at 2.26 to 2.50 and 1 at 2.86 Å) [distorted NbS₇ pentagonal bipyramid]", "O": "1 Nb at 1.76 Å and 3 K (1 at 2.62, 1 at 2.79 and 1 at 3.15 Å)", "S1": "2 Nb at 2.50 Å (89° apart) and 4 K at 3.04 to 3.59 Å", "S2": "1 S at 2.08 Å, 2 Nb at 2.49 and 2.86 Å and 2 K at 3.36 and 3.58 Å", "S3, S4, S5 and S7": "1 S at 2.07 to 2.08 Å, 1 Nb at 2.45 to 2.50 Å (S–S–Nb 64 to 66°) and 3 K at 3.12 to 3.60 Å", "S6": "1 S at 2.07 Å, 1 Nb at 2.49 Å (S–S–Nb 65°) and 4 K at 3.29 to 3.41 Å", "S8": "1 Nb at 2.26 Å and 5 K at 3.23 to 3.72 Å", "S9": "1 S at 2.07 Å, 2 Nb at 2.50 and 2.91 Å and 3 K (1 at 3.29, 1 at 3.55 and 1 at 3.69 Å)", "S10": "1 S at 2.07 Å, 1 Nb at 2.43 Å (S–S–Nb 67°) and 2 K at 3.16 and 3.19 Å"}, "shortest_distances_of_other_pairs_Å": {"Nb–Nb": 3.52, "K–Nb": 3.65}, "lowest_mixture_of_other_formulas": [{"formula": "K4Nb2S11", "space_group": "P-1", "share_of_atoms": 0.833, "formation_energy_eV_per_atom": -1.086, "structure_is_by_analogy": true}, {"formula": "KNbO3", "space_group": "R3m", "share_of_atoms": 0.098, "formation_energy_eV_per_atom": -2.832, "structure_is_from": "the Materials Project"}, {"formula": "K2S5", "space_group": "P2_12_12_1", "share_of_atoms": 0.069, "formation_energy_eV_per_atom": -0.723, "structure_is_from": "the Materials Project"}], "energy_above_that_mixture_meV_per_atom": 6}, "notes_on_the_results": {"notes": ["Through its 1 O and 6 S, Nb1 shares a face with 1 Nb. Through its 7 S, Nb2 shares a face with 1 Nb. That count leaves out K.", "The K₄Nb₂S₁₁ in the mixture lies 5 meV per atom below a measured form, which is in space group Pca2_1 (COD 4030817).", "The relaxed crystal is itself among the listed phases, one from the Materials Project, and the Materials Project or the COD lists a sample in its space group.", "No moments survive from a start with parallel spins.", "The band gap is direct, at the zone-boundary point k = (0, 0.5, 0). Here k is in the reciprocal axes of the conventional cell."], "on_the_method": {"known_error": "On compounds with a large volume per atom in our tests, it missed measured formation enthalpies by 0.06 eV per atom and volumes by 1.7% on average. Its competing phases and elements may have used any of our builds. Put on one zero, their energies agreed within 0.13 meV per atom in nine of ten, but about one magnetic run in fifty ended in another state."}}, "run_times": {"relaxation_and_ground_state": ["The learned potential PET-MAD, first guess at the structure, which DFT may not use (68 atoms): 20 s on 4 vCPUs (AMD EPYC).", "r²SCAN+rVV10 single point, 2 runs (68 atoms): 26 s (8 k-points, spin-polarised) and 43 s (45 k-points) on 16 vCPUs (AMD EPYC).", "r²SCAN+rVV10 relaxation (68 atoms, 8 k-points, 8 steps): 85 s on 16 vCPUs (Intel Xeon).", "r²SCAN+rVV10 single point with band energies, 2 runs (68 atoms, 8 k-points): 58 s (bands at 19 k-points) and 61 s (bands at 28 k-points) on 16 vCPUs.", "Together these used 74 vCPU-minutes."]}}